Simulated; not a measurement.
{"formula": "SrLa2Zn", "space_group": "P4mm", "property": "plasma frequency and Fermi velocity", "method": {"name": "r²SCAN", "program": "The DFT code and BoltzTraP2 26.3.1", "known_error": "In our tests on 28 metals, its plasma frequencies missed the measured ones by 13% in the median and were mostly too high, most of all in the magnets Fe and FeSn, at 1.7 and 2.6 times the measured."}, "notes": ["BoltzTraP2 interpolated the bands from 1222 irreducible k-points. The sums over the Fermi surface are at 300 K, without spin–orbit coupling, averaged over magnetic domains. The plasma frequency is Drude's, unscreened. All electrons are taken to have one mean free path λ, which isn't calculated. Correlations that make electrons heavier are left out.", "These are the figures of the magnetic order that is given, and can change much with that order."], "caution": "The crystal's structure or ground state is in some doubt; see the notes after the results.", "values": {"plasma_frequency_eV": 1.81, "rms_fermi_velocity_1e5_m_per_s": 2.2, "resistivity_times_mean_free_path_1e-16_ohm_m2": 35.6, "lowest_plasma_frequency_eV": 1.8, "highest_plasma_frequency_eV": 1.84, "resistivity_times_mean_free_path_along_best_axis_1e-16_ohm_m2": 33.1, "resistivity_times_mean_free_path_along_worst_axis_1e-16_ohm_m2": 37.0}, "structure": {"cell": {"a": 3.826, "c": 9.621}, "sites": [["Sr", "1a", 0, 0, 0], ["La", "1a", 0, 0, 0.3892], ["La", "1b", 0.5, 0.5, 0.6581], ["Zn", "1b", 0.5, 0.5, 0.2109]], "relaxed_in": "r²SCAN", "starting_structure": "a calculated one from the Alexandria database"}, "ground_state": {"method": "r²SCAN", "program": "dft", "energy_above_hull_meV_per_atom": 82, "magnetic_order": "antiferromagnetic", "kind_of_order_is_decided_in_this_method": false}, "notes_on_the_results": {"notes": ["The plasma frequency is 1.80 eV in the ab plane and 1.84 along c, with a root mean square of 1.81. On their own k-mesh, these sums have 0.92 states per eV and atom at the Fermi level.", "The resistivity times λ is 37.0 × 10⁻¹⁶ Ω m² in the ab plane and 33.1 along c, with a harmonic mean of 35.6.", "The remaining notes are on the crystal's structure and ground state.", "The magnetic order is undecided, since the lowest states are too close to rank with confidence. DFT often gives a metal weak moments that the real one lacks, so this one's may not be real.", "In its magnetic order, a distortion shifts atoms by up to 0.05 Å, which is averaged out in the structure that is given."]}, "run_times": {"this_property": ["r²SCAN single point with band energies, 10 runs (16 atoms, 432 k-points, spin-polarised): from 2.4 min (bands at 189 k-points) to 8.4 min (bands at 611 k-points) on 16 vCPUs, summing to 43 min.", "BoltzTraP2, band interpolation and Boltzmann transport, 5 runs (16 atoms, 26 bands): from 3 s (40 irreducible k-points) to 16 s (1,222 irreducible k-points) on 4 vCPUs (AMD EPYC), summing to 32 s.", "Together these used 12 vCPU-hours."]}}